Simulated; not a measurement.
{"formula": "CrTiF6", "space_group": "C2/m", "property": "electronic permittivity and Born charges", "method": {"name": "HSE06 perturbation theory, with the ions held, on the structure from r²SCAN+U (U = 1 eV on Cr and 1.4 eV on Ti), in its magnetic order", "program": "dft", "known_error": "In our tests of HSE06 on 15 magnetic insulators, beside four in which it gave no value or didn't finish, the electronic permittivity was typically 6% from the measured one, and no crystal's mean error was much over 10%, except in two compounds of Eu, whose values were 20 and 51% too high."}, "notes": ["The indices and the reflectance, at normal incidence, hold well below the gap and above the vibrations, and the polarisability is by Clausius and Mossotti's relation. A single permittivity is a mean over directions, and the single index and the reflectance follow from the mean electronic permittivity. The principal indices are listed lowest first, and the birefringence is their spread.", "Tensors have x along a and y in the plane of a and b, and a Born tensor is that of the atom at its site's listed position, with a row for each direction of the field. An element's sites are numbered in the structure's order.", "The remaining notes are on the crystal's structure and ground state.", "In our tests on five chlorides and bromides, the gap in r²SCAN with a U was up to 1.5 eV too narrow. We have tested no fluoride, whose gap may be several eV too narrow.", "r²SCAN+U can choose the wrong magnetic order, or give one to a crystal that really has none."], "caution": "Some of these results are doubtful; see the notes after them.", "structure": {"cell": {"a": 9.042, "b": 5.544, "c": 5.129, "beta": 125}, "sites": [["Cr", "2a", 0, 0, 0], ["Ti", "2d", 0, 0.5, 0.5], ["F", "4i", 0.2446, 0, 0.3665], ["F", "8j", 0.0582, 0.2441, 0.8089]], "relaxed_in": "r²SCAN+U (U = 1 eV on Cr and 1.4 eV on Ti)", "starting_structure": "a calculated one from the Alexandria database"}, "values": {"electronic_permittivity": 2.47, "refractive_index": 1.57, "principal_refractive_indices": [1.552, 1.567, 1.597], "birefringence": 0.044, "reflectance_below_the_gap": 0.049, "electronic_polarisability_Å3_per_formula_unit": 8.27, "electronic_permittivity_tensor": [[2.5, 0, 0.07], [0, 2.46, 0], [0.07, 0, 2.46]], "born_charges_e": [{"site": "Cr", "mean": 3.5, "tensor": [[3.47, 0, 0.33], [0, 3.56, 0], [-0.23, 0, 3.48]]}, {"site": "Ti", "mean": 3.77, "tensor": [[3.53, 0, -0.61], [0, 4.04, 0], [0.38, 0, 3.73]]}, {"site": "F1", "mean": -1.18, "tensor": [[-1.77, 0, -0.74], [0, -0.61, 0], [-0.82, 0, -1.15]]}, {"site": "F2", "mean": -1.23, "tensor": [[-0.86, -0.56, 0.44], [-0.5, -1.6, 0.81], [0.37, 0.79, -1.23]]}]}, "ground_state": {"method": "r²SCAN+U", "program": "dft", "energy_above_hull_meV_per_atom": 3, "magnetic_order": "ferromagnetic", "kind_of_order_is_decided_in_this_method": false}, "notes_on_the_results": {"notes": ["Where the gap without exact exchange is narrow or closed, as it is here, HSE06's electronic permittivity can be far off.", "The structure's stability wasn't tested in HSE06. In r²SCAN+U a vibration at Γ is imaginary, at 36i cm⁻¹.", "The remaining notes are on the crystal's structure and ground state.", "Started from a learned potential's guess instead, DFT relaxes the crystal into another form, with space group P-1 and 12.51 Å³ per atom, which is 5 meV per atom lower, and which the energy above the hull doesn't count."]}, "run_times": {"this_property": ["HSE06 single point (8 atoms, 72 k-points, spin-polarised): 61 s on 16 vCPUs (Intel Xeon).", "HSE06 DFPT permittivity and Born charges with their ground state (8 atoms, 72 k-points, further k-points of its own for the field's response, spin-polarised): 3.0 min on 16 vCPUs (Intel Xeon).", "Together these used 64 vCPU-minutes."]}}